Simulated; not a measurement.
{"material": "amorphous Hf₆₆Si₂₅Al₉ oxide", "family": "amorphous high-κ oxides", "design": {"base": "Hf", "second": "Si", "second_percent": 25, "third": "Al", "third_percent": 9, "fourth": null, "fourth_percent": 0, "nitrogen": 0}, "nominal_atomic_percent": {"Al": 3.05, "Hf": 22.34, "O": 66.16, "Si": 8.46}, "method": "The learned potential PET-MAD-S 1.6 cooled 6 melts of about 100 atoms (starting temperature 4100 to 4500 K) at 91 to 99 K/ps, with its pressure corrected to DFT's, to 45% of their starting temperature, and then to 300 K in a few ps. r²SCAN+rVV10 then relaxed each glass's atoms and volume at 0 K. Springs kept the hot anions from pairing. So fast a quench leaves more disorder than a real glass has, and the composition may really crystallise or unmix. VASP then calculated the cells in r²SCAN+rVV10 at one k-point, without spin. A learned potential proposes how the ions follow a strain or a field, and directions in which it slides are pinned. That can leave one cell's modulus a fifth too high. The moduli are Voigt's averages, an upper bound. Neighbours are counted within 1.32 times the cation's usual distance to its three nearest anions, and their means are over the cations. The mean bond length averages each kind of bond's median. The formation energy is from the elements' crystals and molecules, with no correction. The electrons' responses are plain r²SCAN's. The spectrum is of independent electrons on a finer mesh, with the empty bands raised by HSE06's shift. Tauc's line is fitted where α is 30,000 to 200,000 per cm, and no gap is given where it ends well below the cells' lowest transitions. The index is at 633 nm, from ε∞ in a finite field, with that spectrum's dispersion.", "check_against_measurements": {"summary": "Against measurements on dense films and bulk glasses of oxides and oxynitrides, this method's mean error, and its root-mean-square error in a change, were: density 1% low and 5% (45 cases); Young's modulus 18% low and 21% (29 cases); index 1% high and 3% (34 cases); dielectric constant κ 3% low and 37% (76 cases); Tauc gap 13% low and 23% (31 cases, and 1 with no value). Over amorphous materials of all sorts, they were 1% high and 2% for 50 bond lengths, and 1% high and 13% for 53 coordination numbers. No formation energy or thermal conductivity was compared.", "properties": {"density": {"bar": "met", "least_change_taken_as_resolved": "12%"}, "Young's modulus": {"bar": "missed, with an error in a change of 21% (23% among films), against a bar of 11% and 64% for predicting no change", "least_change_taken_as_resolved": "26%"}, "refractive index": {"bar": "missed, with an error in a change of 4.1% among films, against a bar of 3.5% and 19% for predicting no change", "least_change_taken_as_resolved": "7%"}, "dielectric constant κ": {"bar": "missed, with an error in a change of 37% (45% among films), against a bar of 15% and 90% for predicting no change", "least_change_taken_as_resolved": "57%"}, "Tauc gap": {"bar": "missed, with an error in a change of 23%, against a bar of 9% and 39% for predicting no change", "least_change_taken_as_resolved": "26%"}, "mean bond length": {"bar": "missed, with an error in a change of 2.7% among films, against a bar of 2% and 22% for predicting no change", "least_change_taken_as_resolved": "4%"}, "mean coordination number": {"bar": "missed, with an error in a change of 13% (15% among films), against a bar of 10% and 69% for predicting no change", "least_change_taken_as_resolved": "17%"}}}, "density_g_per_cm3": {"mean": 7.194, "standard_error": 0.123, "cells": 6}, "youngs_modulus_gpa": {"mean": 119.369, "standard_error": 12.411, "cells": 6}, "refractive_index": {"mean": 1.933, "standard_error": 0.018, "cells": 4}, "static_dielectric_constant": {"mean": 14.079, "standard_error": 0.654, "cells": 4}, "tauc_gap_ev": {"mean": 5.746, "standard_error": 0.029, "cells": 4}, "mean_coordination": {"mean": 5.517, "standard_error": 0.079, "cells": 6}, "mean_bond_length_angstrom": {"mean": 1.993, "standard_error": 0.007, "cells": 6}, "formation_energy_ev_per_atom": {"mean": -3.462, "standard_error": 0.008, "cells": 6}, "neighbours": {"Al": {"O": {"number": 4.556, "median_distance_angstrom": 1.802}}, "Hf": {"O": {"number": 6.187, "median_distance_angstrom": 2.102}}, "O": {"Al": {"number": 0.207, "median_distance_angstrom": 1.802}, "Hf": {"number": 2.088, "median_distance_angstrom": 2.102}, "Si": {"number": 0.526, "median_distance_angstrom": 1.632}}, "Si": {"O": {"number": 4.098, "median_distance_angstrom": 1.632}}}, "spectrum": {"note": "Near and below the gap it includes the defect states that so fast a quench leaves.", "photon_energy_ev": [4.7, 5.2, 5.7, 6.2, 6.7, 7.2, 7.7, 8.2, 8.7], "epsilon_2": [0.0, 0.0, 0.024, 0.278, 1.033, 2.225, 3.356, 3.917, 4.083]}, "notes_on_the_results": {"remarks": ["HSE06's highest filled and lowest empty levels at Γ, which may be a defect's, lie 5.90, 5.52, 5.35, 5.33 eV apart in the cells. It puts the six levels on each side of the gap 1.13 eV further apart, on average, than r²SCAN does.", "Tauc's line is fitted to the cells' mean r²SCAN spectrum of independent electrons, raised by that much, where α is 30,000 to 200,000 cm⁻¹. α first reaches 10,000 cm⁻¹ at 5.95 eV and 100,000 cm⁻¹ at 6.60 eV.", "The cells' own indices are 1.982, 1.894, 1.933, 1.920, and those cells' mean density is 7.311 g/cm³."]}, "run_times": ["melt and quench on the learned potential PET-MAD-S 1.6, 6 runs (98 to 101 atoms): 4,158 to 5,139 s each on 4 vCPUs (Intel Xeon).", "r²SCAN+rVV10 relaxation in VASP, 6 runs (98 to 101 atoms): 270 to 1,483 s each on 16 vCPUs (AMD EPYC, Intel Xeon).", "r²SCAN response to a field in VASP, 4 runs (100 to 101 atoms): 745 to 1,637 s each on 16 vCPUs (AMD EPYC, Intel Xeon).", "r²SCAN+rVV10 force constants in VASP, 4 runs (100 to 101 atoms): 518 to 784 s each on 16 vCPUs (AMD EPYC, Intel Xeon).", "r²SCAN+rVV10 elastic constants in VASP, 6 runs (98 to 101 atoms): 739 to 1,268 s each on 16 vCPUs (AMD EPYC, Intel Xeon).", "HSE06 levels in VASP, 4 runs (100 to 101 atoms): 141 to 313 s each on 16 vCPUs (AMD EPYC, Intel Xeon).", "r²SCAN optical spectrum in VASP, 4 runs (100 to 101 atoms): 512 to 1,023 s each on 16 vCPUs (AMD EPYC, Intel Xeon)."]}